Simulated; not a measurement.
{"formula": "ZrTi3Rh2", "space_group": "P4mm", "property": "orbital make-up of the electronic states", "method": {"name": "r²SCAN, with Löwdin's projections of the states", "program": "our DFT code", "known_error": "In our tests on 61 crystals, our DFT code and VASP agreed within 0.05 eV on a centre and 1 point on a share nine times in ten, but another choice of orbitals often changes a share by 10 to 60% of itself, and typically moves a centre by 0.1 eV, or by 0.3 for an early metal's d and 0.7 for a metal's p."}, "notes": ["Our DFT code projects the states on free atoms' orbitals, made orthogonal by Löwdin's method, and our own script averages over energy, so counts and shares are approximate.", "A shell's centre is the mean energy of the middle 80% of its filled states, over all its element's atoms, and its marks are the means around their 10% and 90% points. Its count includes its share of the bonds, so a formally empty shell has one too.", "Energies are from the Fermi level, and states are counted down to −12 eV, or −17 for Zr 4d and Ti 3d. A shell may have gaps between its marks, so its centre is a mean and needn't be a level. Weight in a distant band can pull a mark far out, and the centre too.", "Densities of states are of both spins, and are converged to about 5%, except beside narrow peaks and in dips. Those at the Fermi level are averaged over about 0.1 eV, so beside a steep edge they take in its tail.", "The rest of the states lies in shells that aren't named, such as most elements' outer s, or in no orbital, as between the atoms. Most metals' empty p shells aren't projected on, so their neighbours' counts and shares take in part of that weight."], "values": {"filled_shells": {"Zr 4d": {"electrons_per_atom": 3.2, "centre_eV": -1.83, "lower_mark_eV": -4.1, "upper_mark_eV": -0.4}, "Ti 3d": {"electrons_per_atom": 2.8, "centre_eV": -1.67, "lower_mark_eV": -4.0, "upper_mark_eV": -0.4}, "Rh 4d": {"electrons_per_atom": 8.3, "centre_eV": -3.33, "lower_mark_eV": -4.4, "upper_mark_eV": -1.8}}, "states_at_the_fermi_level_per_eV_per_atom": 0.51, "mean_states_per_eV_per_atom_in_ranges_from_the_fermi_level": {"−1.5 to 0 eV": 0.97, "−0.3 to 0 eV": 0.62, "0 to 0.3 eV": 0.59, "0 to 1.5 eV": 1.18}, "shares_at_the_fermi_level_percent": {"Ti 3d": 49, "Rh 4d": 18, "Zr 4d": 17, "the rest": 17}, "states_at_the_fermi_level_per_eV_per_atom_of_its_element": {"Zr 4d": 0.51, "Ti 3d": 0.5, "Rh 4d": 0.28}}, "structure": {"cell": {"a": 3.097, "c": 10.151}, "sites": [["Zr", "1a", 0, 0, 0], ["Ti", "1a", 0, 0, 0.3289], ["Ti", "1b", 0.5, 0.5, 0.4984], ["Ti", "1b", 0.5, 0.5, 0.8061], ["Rh", "1a", 0, 0, 0.6521], ["Rh", "1b", 0.5, 0.5, 0.1811]], "relaxed_in": "r²SCAN", "starting_structure": "a calculated one from the Open Quantum Materials Database"}, "ground_state": {"method": "r²SCAN", "program": "our DFT code", "energy_above_hull_meV_per_atom": 49, "magnetic_order": "none"}, "notes_on_the_results": {"notes": ["Within 1.5 eV of the Fermi level the density of states, per eV and atom and averaged over about 0.1 eV, is highest (2.35) at +1.25 eV. Within 1.5 eV of the Fermi level it is lowest (0.51) at +0.05 eV."]}, "run_times": {"this_property": ["Our DFT code, r²SCAN single point with density of states (6 atoms, 484 k-points, 3,087-point k-mesh for the density of states): 2.5 min on 4 vCPUs (Intel Xeon)."]}}